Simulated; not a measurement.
{"formula": "YRhIr2B2", "space_group": "Cmmm", "property": "Mössbauer parameters", "of": {"nucleus": "193Ir"}, "method": {"name": "r²SCAN", "program": "dft", "known_error": "These runs use's own PAW data, which differ from the ground state's."}, "notes": ["Spin–orbit coupling is left out, which can move the gradients at and beside Ir. In our tests it moved some heavy elements' by next to nothing, and Bi's in Bi₂Se₃ by over half."], "values": {"sites": {"Ir": {"isomer_shift_mm_per_s": 0.17, "quadrupole_splitting_mm_per_s": 3.04, "Vzz_1e21_V_per_m2": 18.4, "asymmetry": 0.66, "Vzz_axis": "along c"}}}, "structure": {"cell": {"a": 5.436, "b": 9.38, "c": 3.123}, "sites": [["Y", "2a", 0, 0, 0], ["Rh", "2c", 0.5, 0, 0.5], ["Ir", "4f", 0.25, 0.25, 0.5], ["B", "4i", 0, 0.3329, 0]], "relaxed_in": "r²SCAN", "starting_structure": "a calculated one, made by putting other elements into a structure from the Materials Project or the Crystallography Open Database and relaxing it with the learned potential PET-OMat"}, "ground_state": {"method": "r²SCAN", "program": "dft", "energy_above_hull_meV_per_atom": 18, "magnetic_order": "none"}, "notes_on_the_results": {"notes": ["The parameters are for atoms at rest. Velocities are for the γ ray of 73 keV. The splitting has the sign of eQVzz, for the ground level's tabulated quadrupole moment Q of +751 mb (Stone, IAEA, INDC(NDS)-0833, 2021).", "By Löwdin's projections in the DFT code, Ir's d orbitals hold 7.86 electrons, and dxy + dx²−y² − (dxz + dyz)/2 − dz² is +0.09, with z along the axis of Vzz. These counts move charge from anions to cations, so they compare only between sites with like neighbours, and to about 0.03 electron. A positive imbalance makes Vzz more positive, but uneven p orbitals, which aren't counted, often outweigh it.", "The isomer shift is against Ir metal, from the density at the nucleus by a straight line that is fitted to the measured shifts of 7 sites. So few sites make the known error itself unsure, and five of them are complex ions, which we calculated in salts of our own choice."]}, "run_times": {"this_property": ["r²SCAN single point with electric field gradients (6 atoms, 4,860 k-points): 75 s on 4 vCPUs (Intel Xeon).", "r²SCAN single point with electric field gradients on a coarser k-mesh as a check (6 atoms, 2,448 k-points): 28 s on 4 vCPUs (Intel Xeon).", "r²SCAN single point (6 atoms, 1,080 k-points): 26 s on 4 vCPUs (AMD EPYC).", "Together these used 8.6 vCPU-minutes."]}}